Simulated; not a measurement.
{"formula": "YPt2GeSi", "space_group": "P4/nmm", "property": "electric field gradients and quadrupole couplings", "method": {"name": "r²SCAN", "program": "dft", "known_error": "These runs use's own PAW data, which differ from the ground state's."}, "notes": ["The gradients are for atoms at rest. Vzz is the tensor's principal value of largest size. A coupling is the size of eQVzz/h, for the isotope's tabulated quadrupole moment Q (Stone, IAEA, INDC(NDS)-0833, 2021). A site's number counts its element's sites in the structure's order.", "Spin–orbit coupling is left out, which can move the gradients at and beside Pt. In our tests it moved some heavy elements' by next to nothing, and Bi's in Bi₂Se₃ by over half."], "caution": "Some of these results are doubtful; see the notes after them.", "values": {"sites": {"Y": {"Vzz_1e21_V_per_m2": 3.89, "asymmetry": 0.0}, "Pt1": {"Vzz_1e21_V_per_m2": -5.35, "asymmetry": 0.0, "Vzz_axis": "along c"}, "Pt2": {"Vzz_1e21_V_per_m2": -3.28, "asymmetry": 0.0, "Vzz_axis": "along c (towards a neighbouring Si)"}, "Ge": {"Vzz_1e21_V_per_m2": -6.19, "asymmetry": 0.0, "isotope": "73Ge", "quadrupole_coupling_size_MHz": 29.3, "highest_NQR_line_MHz": 4.89}, "Si": {"Vzz_1e21_V_per_m2": -1.22, "asymmetry": 0.0}}}, "structure": {"origin_choice": 2, "cell": {"a": 4.208, "c": 10.049}, "sites": [["Y", "2c", 0.25, 0.25, 0.2463], ["Pt", "2a", 0.75, 0.25, 0], ["Pt", "2c", 0.25, 0.25, 0.6391], ["Ge", "2b", 0.75, 0.25, 0.5], ["Si", "2c", 0.25, 0.25, 0.8718]], "relaxed_in": "r²SCAN", "starting_structure": "a calculated one from the Open Quantum Materials Database"}, "ground_state": {"method": "r²SCAN", "program": "dft", "energy_above_hull_meV_per_atom": 0, "magnetic_order": "none"}, "notes_on_the_results": {"notes": ["At Pt2, a coarser mesh of k-points changes the gradient by 12%.", "By Löwdin's projections in the DFT code, Pt1's d orbitals hold 9.00 electrons, and dxy + dx²−y² − (dxz + dyz)/2 − dz² is −0.02, with z along the axis of Vzz; Pt2's d orbitals hold 8.96 electrons, and dxy + dx²−y² − (dxz + dyz)/2 − dz² is +0.01, with z along the axis of Vzz. These counts move charge from anions to cations, so they compare only between sites with like neighbours, and to about 0.03 electron. A positive imbalance makes Vzz more positive, but uneven p orbitals, which aren't counted, often outweigh it.", "The gradient at Pt1 and Pt2 is what is left of large parts that cancel.", "At Y, Ge and Si, a coarser mesh of k-points may change the gradient by up to a quarter, or by 0.04 × 10²¹ V/m² where it is small.", "We haven't compared a gradient at Pt1 and Pt2 with measurement, so the known error doesn't cover it."]}, "run_times": {"this_property": ["r²SCAN single point with electric field gradients (10 atoms, 2,250 k-points): 2.1 min on 4 vCPUs (Intel Xeon).", "r²SCAN single point with electric field gradients on a coarser k-mesh as a check (10 atoms, 1,024 k-points): 95 s on 4 vCPUs (Intel Xeon).", "r²SCAN single point (10 atoms, 486 k-points): 22 s on 4 vCPUs (AMD EPYC).", "Together these used 16 vCPU-minutes."]}}